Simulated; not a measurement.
{"formula": "NaIn(IO3)4", "space_group": "P2_1/c", "property": "electric field gradients and quadrupole couplings", "method": {"name": "r²SCAN+rVV10", "program": "dft", "known_error": "In our tests on 74 crystals, 83 quadrupole couplings of various elements lay typically 10% from the measured ones, and within 25% four times in five, though small ones can be far off."}, "notes": ["The gradients are for atoms at rest. Vzz is the tensor's principal value of largest size. A coupling is the size of eQVzz/h, for the isotope's tabulated quadrupole moment Q (Stone, IAEA, INDC(NDS)-0833, 2021). A site's number counts its element's sites in the structure's order.", "Spin–orbit coupling is left out, which can move the gradients at and beside In and I. In our tests it moved some heavy elements' by next to nothing, and Bi's in Bi₂Se₃ by over half.", "The remaining notes are on the crystal's structure and ground state.", "The gap in r²SCAN+rVV10 is typically 20 to 30% too narrow, by our tests."], "caution": "Some of these results are doubtful; see the notes after them.", "values": {"sites": {"Na": {"Vzz_1e21_V_per_m2": -1.34, "asymmetry": 0.84, "isotope": "23Na", "quadrupole_coupling_size_MHz": 3.36, "highest_NQR_line_MHz": 1.87}, "In": {"Vzz_1e21_V_per_m2": -4.58, "asymmetry": 0.73, "isotope": "115In", "quadrupole_coupling_size_MHz": 85.6, "highest_NQR_line_MHz": 13.6}, "I1": {"Vzz_1e21_V_per_m2": -56.9, "asymmetry": 0.12, "Vzz_axis": "at 56° to its shortest bond (to O)", "isotope": "127I", "quadrupole_coupling_size_MHz": 947, "highest_NQR_line_MHz": 283}, "I2": {"Vzz_1e21_V_per_m2": -59.7, "asymmetry": 0.21, "Vzz_axis": "at 48° to its shortest bond (to O)", "isotope": "127I", "quadrupole_coupling_size_MHz": 994, "highest_NQR_line_MHz": 295}, "O1": {"Vzz_1e21_V_per_m2": 15.1, "asymmetry": 0.27, "isotope": "17O", "quadrupole_coupling_size_MHz": 9.35, "highest_NQR_line_MHz": 2.76}, "O2": {"Vzz_1e21_V_per_m2": 15.2, "asymmetry": 0.19, "isotope": "17O", "quadrupole_coupling_size_MHz": 9.38, "highest_NQR_line_MHz": 2.79}, "O3": {"Vzz_1e21_V_per_m2": 14.0, "asymmetry": 0.32, "isotope": "17O", "quadrupole_coupling_size_MHz": 8.65, "highest_NQR_line_MHz": 2.55}, "O4": {"Vzz_1e21_V_per_m2": 13.1, "asymmetry": 0.39, "isotope": "17O", "quadrupole_coupling_size_MHz": 8.09, "highest_NQR_line_MHz": 2.36}, "O5": {"Vzz_1e21_V_per_m2": 14.5, "asymmetry": 0.23, "isotope": "17O", "quadrupole_coupling_size_MHz": 8.99, "highest_NQR_line_MHz": 2.67}, "O6": {"Vzz_1e21_V_per_m2": 14.4, "asymmetry": 0.22, "isotope": "17O", "quadrupole_coupling_size_MHz": 8.94, "highest_NQR_line_MHz": 2.66}}}, "structure": {"cell": {"a": 7.222, "b": 4.897, "c": 15.388, "beta": 101.09}, "sites": [["Na", "2a", 0, 0, 0], ["In", "2b", 0.5, 0, 0], ["I", "4e", 0.1672, 0.0753, 0.3371], ["I", "4e", 0.3169, 0.5125, 0.1413], ["O", "4e", 0.0469, 0.7336, 0.7066], ["O", "4e", 0.1026, 0.1615, 0.5953], ["O", "4e", 0.2448, 0.1799, 0.9277], ["O", "4e", 0.2978, 0.7436, 0.5481], ["O", "4e", 0.3279, 0.188, 0.2665], ["O", "4e", 0.496, 0.2118, 0.6078]], "relaxed_in": "r²SCAN+rVV10", "starting_structure": "a calculated one from the Materials Project"}, "ground_state": {"method": "r²SCAN+rVV10", "program": "dft", "energy_above_hull_meV_per_atom": 0, "magnetic_order": "none"}, "notes_on_the_results": {"notes": ["By Löwdin's projections, I1's p orbital along the axis of Vzz holds 1.14 electrons, and the two across it 0.83 each on average; I2's p orbital along the axis of Vzz holds 1.14 electrons, and the two across it 0.83 each on average. These counts move charge from anions to cations, so they compare only between sites with like neighbours, and to about 0.03 electron. In our tests such counts followed large changes of a gradient, but not always those of about 10%.", "Where the asymmetry is near 1, Vzz's sign and axis say little."]}, "run_times": {"this_property": ["r²SCAN+rVV10 single point with electric field gradients (36 atoms, 80 k-points): 27 s on 16 vCPUs (AMD EPYC).", "r²SCAN+rVV10 single point (36 atoms, 80 k-points): 37 s on 16 vCPUs (AMD EPYC).", "Together these used 17 vCPU-minutes."]}}